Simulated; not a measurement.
{"formula": "TaIrZn", "space_group": "P-62m", "property": "orbital make-up of the electronic states", "method": {"name": "r²SCAN, with Löwdin's projections of the states", "program": "our DFT code", "known_error": "In our tests on 61 crystals, our DFT code and VASP agreed within 0.05 eV on a centre and 1 point on a share nine times in ten, but another choice of orbitals often changes a share by 10 to 60% of itself, and typically moves a centre by 0.1 eV, or by 0.3 for an early metal's d and 0.7 for a metal's p."}, "notes": ["Our DFT code projects the states on free atoms' orbitals, made orthogonal by Löwdin's method, and our own script averages over energy, so counts and shares are approximate.", "A shell's centre is the mean energy of the middle 80% of its filled states, over all its element's atoms, and its marks are the means around their 10% and 90% points. Its count includes its share of the bonds, so a formally empty shell has one too.", "In our tests against measurement (in arXiv:1505.05245 and arXiv:2007.11150), r²SCAN put the d states of Zn and Cd 1.6 to 3.2 eV too high.", "Energies are from the Fermi level, and states are counted down to −12 eV, or −17 for Ta 5d and Zn 3d. A shell may have gaps between its marks, so its centre is a mean and needn't be a level. Weight in a distant band can pull a mark far out, and the centre too.", "Densities of states are of both spins, and are converged to about 5%, except beside narrow peaks and in dips. Those at the Fermi level are averaged over about 0.1 eV, so beside a steep edge they take in its tail.", "The rest of the states lies in shells that aren't named, such as most elements' outer s, or in no orbital, as between the atoms. Most metals' empty p shells aren't projected on, so their neighbours' counts and shares take in part of that weight.", "These states are calculated without spin–orbit coupling, which would split Ir 5d and Ta 5d."], "caution": "The crystal's structure or ground state is in some doubt; see the notes after the results.", "structure": {"cell": {"a": 7.37, "c": 2.908}, "sites": [["Ta", "3f", 0.3678, 0, 0], ["Ir", "1a", 0, 0, 0], ["Ir", "2d", "1/3", "2/3", 0.5], ["Zn", "3g", 0.7067, 0, 0.5]], "relaxed_in": "r²SCAN", "starting_structure": "a calculated one from the Alexandria database"}, "values": {"filled_shells": {"Ta 5d": {"electrons_per_atom": 4.2, "centre_eV": -2.64, "lower_mark_eV": -6.0, "upper_mark_eV": -0.3}, "Ir 5d": {"electrons_per_atom": 8.1, "centre_eV": -3.21, "lower_mark_eV": -5.5, "upper_mark_eV": -1.3}, "Zn 3d": {"electrons_per_atom": 9.9, "centre_eV": -7.26, "lower_mark_eV": -7.6, "upper_mark_eV": -6.4}}, "states_at_the_fermi_level_per_eV_per_atom": 0.72, "mean_states_per_eV_per_atom_in_ranges_from_the_fermi_level": {"−1.5 to 0 eV": 0.64, "−0.3 to 0 eV": 1.03, "0 to 0.3 eV": 0.45, "0 to 1.5 eV": 0.32}, "shares_at_the_fermi_level_percent": {"Ta 5d": 55, "Ir 5d": 20, "Zn 3d": 1, "the rest": 25}, "states_at_the_fermi_level_per_eV_per_atom_of_its_element": {"Ta 5d": 1.17, "Ir 5d": 0.43, "Zn 3d": 0.021}}, "ground_state": {"method": "r²SCAN", "program": "our DFT code", "energy_above_hull_meV_per_atom": 35, "magnetic_order": "none"}, "notes_on_the_results": {"notes": ["Within 1.5 eV of the Fermi level the density of states, per eV and atom and averaged over about 0.1 eV, is highest (1.08) at −0.20 eV. It stays above half of that from −0.62 to +0.08 eV. Within 1.5 eV of the Fermi level it is lowest (0.25) at +0.85 eV.", "The remaining notes are on the crystal's structure and ground state.", "The crystal lies 35 meV per atom above another structure of this formula, one from Alexandria in space group Cmcm."]}, "run_times": {"this_property": ["Our DFT code, r²SCAN single point with density of states (9 atoms, 432 k-points, 2,783-point k-mesh for the density of states): 30 s on 16 vCPUs (Intel Xeon)."]}}